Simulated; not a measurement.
{"formula": "CoAl2Cl8", "space_group": "C2/c", "property": "relaxed structure and formation energy", "method": {"name": "r²SCAN+U+rVV10 (U = 2.3 eV on Co)", "program": "dft", "known_error": "On oxides and halides with a U in our tests, it missed measured formation enthalpies by 0.03 eV per atom and volumes by 2% on average. Its competing phases and elements may have used one too. Put on one zero, their energies agreed within 0.13 meV per atom in nine of ten, but about one magnetic run in fifty ended in another state."}, "notes": ["The hull is built from a list of measured and predicted phases of these elements, in the same method. Most of those were relaxed by a learned potential and then loosely by DFT, which in a few left the potential's cell as it was.", "The energies of the metals with a U, and of O₂, F₂ and Cl₂, each have a shift that is fitted to measured formation enthalpies.", "A label such as Cl1 counts that element's sites, in the structure's order.", "The formation energy is relative to Co's fitted energy, fcc Al and Cl₂'s fitted energy.", "In our tests on five chlorides and bromides, the gap in r²SCAN with a U was up to 1.5 eV too narrow.", "r²SCAN+U+rVV10 can choose the wrong magnetic order, or give one to a crystal that really has none."], "caution": "Some of these results are doubtful; see the notes after them.", "structure": {"cell": {"a": 16.837, "b": 7.454, "c": 11.563, "beta": 131.39}, "sites": [["Co", "4e", 0, -0.0076, 0.25], ["Al", "8f", 0.089, 0.2528, 0.5347], ["Cl", "8f", 0.0698, 0.2318, 0.1895], ["Cl", "8f", 0.0863, 0.2475, 0.7197], ["Cl", "8f", 0.1556, 0.0084, 0.5254], ["Cl", "8f", 0.1667, 0.4863, 0.5554]], "relaxed_in": "r²SCAN+U+rVV10 (U = 2.3 eV on Co)", "before_relaxation": {"source": "a calculated one from the Materials Project", "space_group": "C2/c", "cell": {"a": 17.066, "b": 7.954, "c": 11.508, "beta": 131.19}, "sites": [["Co", "4e", 0, 0.0098, 0.25], ["Al", "8f", 0.0816, 0.2459, 0.5307], ["Cl", "8f", 0.0731, 0.2263, 0.193], ["Cl", "8f", 0.0841, 0.2206, 0.7196], ["Cl", "8f", 0.1451, 0.0186, 0.5096], ["Cl", "8f", 0.1597, 0.4655, 0.558]]}}, "values": {"formation_energy_eV_per_atom": -1.549, "energy_above_hull_meV_per_atom": 28, "band_gap_eV": 3.2, "gap_is_direct": true, "least_direct_gap_eV": 3.2, "density_g_per_cm3": 2.42, "volume_Å3_per_atom": 24.74, "magnetic_order": "antiferromagnetic", "kind_of_order_is_decided_in_this_method": false, "net_moment_μB_per_formula_unit": 0.0, "dimensions_of_bonding": 1, "is_polar": false, "nearest_neighbours_Å": {"Al–Cl": 2.09, "Co–Cl": 2.45}, "neighbours": {"Co": "6 Cl (2 at 2.45, 2 at 2.47 and 2 at 2.48 Å) [CoCl₆ octahedron, angles 84 to 94°]", "Al": "4 Cl (1 at 2.09, 2 at 2.17 and 1 at 2.18 Å) [AlCl₄ tetrahedron, angles 99 to 113°]", "Cl1": "1 Al at 2.17 Å and 1 Co at 2.48 Å (Al–Cl–Co 87°)", "Cl2": "1 Al at 2.17 Å and 1 Co at 2.47 Å (Al–Cl–Co 123°)", "Cl3": "1 Al at 2.18 Å and 1 Co at 2.45 Å (Al–Cl–Co 88°)", "Cl4": "1 Al at 2.09 Å"}, "shortest_distances_of_other_pairs_Å": {"Co–Al": 3.21}, "lowest_mixture_of_other_formulas": [{"formula": "AlCl3", "space_group": "C2/m", "share_of_atoms": 0.727, "formation_energy_eV_per_atom": -1.772, "structure_is_from": "the Materials Project"}, {"formula": "CoCl2", "space_group": "R-3m", "share_of_atoms": 0.273, "formation_energy_eV_per_atom": -1.06, "structure_is_from": "the Materials Project"}], "energy_above_that_mixture_meV_per_atom": 28}, "notes_on_the_results": {"notes": ["DFT reaches this structure both by itself and after a learned potential has taken the relaxation's first steps. No distortion of lower symmetry was looked for, except any that an order of spins or orbitals brings, so the crystal may be unstable against one.", "The lowest orders that were compared lie within 1 meV per magnetic atom of each other, so in this method the crystal would order only below about 10 K, if at all, unless other pairs of spins couple more strongly.", "Through its 6 Cl, Co shares edges with 2 Al, and corners with 2 Al. Through its 4 Cl, Al shares an edge with 1 Co, and a corner with 1 Co.", "The strongest bonds, judged by their lengths, form chains, and the shortest contact between those is Cl–Cl at 3.58 Å.", "Another structure of this formula, one from the Materials Project in space group C2/c too, lies 4 meV per atom above the crystal, which counts as a tie, and has nearly the same volume.", "The magnetic order is undecided, since the lowest states are too close to rank with confidence.", "Occupations of the d shells' natural orbitals, out of 1 for each spin, with U = 2.3 eV on Co: Co, majority 1.00 × 5 and minority 1.00, 0.99, 0.14, 0.13, 0.03.", "The electrons with a U may settle in several states, and this is the lowest that a search found in this cell.", "The band gap is direct, at Γ."]}, "run_times": {"relaxation_and_ground_state": ["The learned potential PET-OMat, first guess at the structure, which DFT may not use (22 atoms): 13 s on 4 vCPUs (Intel Xeon).", "r²SCAN+U+rVV10 single point, 20 runs (spin-polarised): from 10 s to 24 s (both of those: 22 atoms, 18 k-points, light settings) on 16 vCPUs, summing to 5.1 min.", "r²SCAN+U+rVV10 single point (22 atoms, 18 k-points, light settings): 13 s on 4 vCPUs (AMD EPYC).", "r²SCAN+U+rVV10 search for the lowest filling of the orbitals, 4 runs (22 atoms, spin-polarised, light settings): from 60 s to 6.3 min (both of those: 9 k-points) on 4 vCPUs (AMD EPYC), summing to 13 min.", "r²SCAN+U+rVV10 relaxation, 7 runs (22 atoms, spin-polarised): from 12 s (16 k-points, 2 steps) to 48 s (75 k-points, 2 steps) on 16 vCPUs (AMD EPYC), summing to 2.9 min.", "r²SCAN+U+rVV10 single point with band energies, 2 runs (22 atoms, 75 k-points, spin-polarised): 47 s (bands at 12 k-points) and 53 s (bands at 46 k-points) on 16 vCPUs (AMD EPYC).", "Together these used 3.5 vCPU-hours."]}}